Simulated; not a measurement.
{"formula": "Mg3MnNi2", "space_group": "Fd-3m", "property": "orbital make-up of the electronic states", "method": {"name": "r²SCAN, with Löwdin's projections of the states", "program": "our DFT code", "known_error": "In our tests on 61 crystals, our DFT code and VASP agreed within 0.05 eV on a centre and 1 point on a share nine times in ten, but another choice of orbitals often changes a share by 10 to 60% of itself, and typically moves a centre by 0.1 eV, or by 0.3 for an early metal's d and 0.7 for a metal's p."}, "notes": ["Our DFT code projects the states on free atoms' orbitals, made orthogonal by Löwdin's method, and our own script averages over energy, so counts and shares are approximate.", "A shell's centre is the mean energy of the middle 80% of its filled states, over all its element's atoms, and its marks are the means around their 10% and 90% points. Its count includes its share of the bonds, so a formally empty shell has one too.", "Energies are from the Fermi level, and states are counted down to −12 eV. A shell may have gaps between its marks, so its centre is a mean and needn't be a level. Weight in a distant band can pull a mark far out, and the centre too.", "Densities of states are of both spins, and are converged to about 5%, except beside narrow peaks and in dips. Those at the Fermi level are averaged over about 0.1 eV, so beside a steep edge they take in its tail.", "The remaining notes are on the crystal's structure and ground state.", "r²SCAN can give a metal moments that are too large, or that the real one lacks, and can choose the wrong order."], "caution": "Some of these results are doubtful; see the notes after them.", "values": {"filled_shells": {"Mn 3d": {"electrons_per_atom": 5.8, "centre_eV": -2.62, "lower_mark_eV": -4.1, "upper_mark_eV": -0.8}, "Ni 3d": {"electrons_per_atom": 9.0, "centre_eV": -1.9, "lower_mark_eV": -3.3, "upper_mark_eV": -0.9}}, "states_at_the_fermi_level_per_eV_per_atom": 0.55, "mean_states_per_eV_per_atom_in_ranges_from_the_fermi_level": {"−1.5 to 0 eV": 1.03, "−0.3 to 0 eV": 0.55, "0 to 0.3 eV": 0.49, "0 to 1.5 eV": 0.4}, "shares_at_the_fermi_level_percent": {"Ni 3d": 37, "Mn 3d": 14, "the rest": 49}, "states_at_the_fermi_level_per_eV_per_atom_of_its_element": {"Mn 3d": 0.47, "Ni 3d": 0.62}}, "structure": {"origin_choice": 2, "cell": {"a": 11.458}, "sites": [["Mg", "48f", 0.4255, 0.125, 0.125], ["Mn", "16c", 0, 0, 0], ["Ni", "32e", 0.2048, 0.2048, 0.2048]], "relaxed_in": "r²SCAN", "starting_structure": "a calculated one from the Materials Project"}, "ground_state": {"method": "r²SCAN", "program": "our DFT code", "energy_above_hull_meV_per_atom": 0, "magnetic_order": "ferromagnetic", "kind_of_order_is_decided_in_this_method": false}, "notes_on_the_results": {"notes": ["Within 1.5 eV of the Fermi level the density of states, per eV and atom and averaged over about 0.1 eV, is highest (2.66) at the lower end of that range. Within 1.5 eV of the Fermi level it is lowest (0.25) at +0.80 eV.", "The rest of the states lies in shells that aren't named, such as most elements' outer s, or in no orbital, as between the atoms. At the Fermi level it is so large that the named shells are a poor description. Most metals' empty p shells aren't projected on, so their neighbours' counts and shares take in part of that weight.", "The remaining notes are on the crystal's structure and ground state.", "The magnetic order is undecided, since the lowest states are too close to rank with confidence."]}, "run_times": {"this_property": ["Our DFT code, r²SCAN single point with density of states (24 atoms, 6×6×6 k-mesh, 10×10×10 k-mesh for the density of states, spin-polarised): 50 s on 16 vCPUs (AMD EPYC)."]}}